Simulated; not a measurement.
{"formula": "Ba3Pd9Sn2", "space_group": "Immm", "property": "orbital make-up of the electronic states", "method": {"name": "r²SCAN, with Löwdin's projections of the states", "program": "our DFT code", "known_error": "In our tests on 61 crystals, our DFT code and VASP agreed within 0.05 eV on a centre and 1 point on a share nine times in ten, but another choice of orbitals often changes a share by 10 to 60% of itself, and typically moves a centre by 0.1 eV, or by 0.3 for an early metal's d and 0.7 for a metal's p."}, "notes": ["Our DFT code projects the states on free atoms' orbitals, made orthogonal by Löwdin's method, and our own script averages over energy, so counts and shares are approximate.", "A shell's centre is the mean energy of the middle 80% of its filled states, over all its element's atoms, and its marks are the means around their 10% and 90% points. Its count includes its share of the bonds, so a formally empty shell has one too.", "Energies are from the Fermi level, and states are counted down to −12 eV, or −17 for Ba 5p, Sn 5s and Sn 5p. A shell may have gaps between its marks, so its centre is a mean and needn't be a level. Weight in a distant band can pull a mark far out, and the centre too.", "Densities of states are of both spins, and are converged to about 5%, except beside narrow peaks and in dips. Those at the Fermi level are averaged over about 0.1 eV, so beside a steep edge they take in its tail.", "The rest of the states lies in shells that aren't named, such as most elements' outer s, or in no orbital, as between the atoms. Most metals' empty p shells aren't projected on, so their neighbours' counts and shares take in part of that weight.", "The empty d shell of Ba is projected on for the shares, and not for the counts.", "The d shell of Ba is wide enough to take in part of the neighbours' states, so its weight at the Fermi level can be too high.", "These states are calculated without spin–orbit coupling, which would split Ba 5p and Sn 5p."], "structure": {"cell": {"a": 4.455, "b": 10.621, "c": 13.687}, "sites": [["Ba", "2a", 0, 0, 0], ["Ba", "4i", 0, 0, 0.2934], ["Pd", "2d", 0.5, 0, 0.5], ["Pd", "8l", 0, 0.2738, 0.1047], ["Pd", "8l", 0, 0.296, 0.3021], ["Sn", "4h", 0, 0.2024, 0.5]], "relaxed_in": "r²SCAN", "starting_structure": "a calculated one from the Alexandria database"}, "values": {"filled_shells": {"Ba 5p": {"electrons_per_atom": 6.0, "centre_eV": -13.7, "lower_mark_eV": -14.3, "upper_mark_eV": -13.1}, "Pd 4d": {"electrons_per_atom": 9.5, "centre_eV": -2.65, "lower_mark_eV": -4.3, "upper_mark_eV": -1.1}, "Sn 5s": {"electrons_per_atom": 1.5, "centre_eV": -7.79, "lower_mark_eV": -8.8, "upper_mark_eV": -2.2}, "Sn 5p": {"electrons_per_atom": 2.8, "centre_eV": -3.15, "lower_mark_eV": -5.1, "upper_mark_eV": -0.4}}, "states_at_the_fermi_level_per_eV_per_atom": 0.34, "mean_states_per_eV_per_atom_in_ranges_from_the_fermi_level": {"−1.5 to 0 eV": 0.91, "−0.3 to 0 eV": 0.4, "0 to 0.3 eV": 0.33, "0 to 1.5 eV": 0.45}, "shares_at_the_fermi_level_percent": {"Pd 4d": 42, "Ba 5d": 15, "Sn 5p": 14, "Sn 5s": 4, "the rest": 25}, "states_at_the_fermi_level_per_eV_per_atom_of_its_element": {"Ba 5d": 0.23, "Pd 4d": 0.22, "Sn 5s": 0.098, "Sn 5p": 0.35}}, "ground_state": {"method": "r²SCAN", "program": "our DFT code", "energy_above_hull_meV_per_atom": 86, "magnetic_order": "none"}, "notes_on_the_results": {"notes": ["Within 1.5 eV of the Fermi level the density of states, per eV and atom and averaged over about 0.1 eV, is highest (1.77) at −1.45 eV. Within 1.5 eV of the Fermi level it is lowest (0.32) at +0.20 eV."]}, "run_times": {"this_property": ["Our DFT code, r²SCAN single point with density of states, 2 runs (14 atoms, 9×9×9 k-mesh, 16×16×16 k-mesh for the density of states): 5.0 to 5.5 min each on 16 vCPUs (Intel Xeon).", "Of these, the runs added for the analysis of the shells (methods run: r²SCAN) used 79 vCPU-minutes.", "Of these, the runs added for the analysis of the Fermi level (methods run: r²SCAN) used 88 vCPU-minutes.", "A calculation may also rest on runs that weren't added for it."]}}